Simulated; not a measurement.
{"series": "A free film of a compound in the phase polar orthorhombic (Pca2₁) with (011) faces, 8 layers of cations thick, at its crystal's own lattice, with 1 × (O replaced by N on the polarisation's positive face and H⁺ added on its negative one) in the cell", "what_changes": "the compound", "about": "These values are gathered from the members' own records, and the series may have further members that aren't given here. A pair of members is compared in the methods that have both. The methods disagree on it if two put it in opposite orders, each by more than any stated margin, and it's otherwise too close to tell if one is within that margin. Signs are counted likewise. A percentage is null where the mean size is within the margin. Agreement between methods doesn't show that they're right.", "quantities": [{"quantity": "the mean surface energy of its two faces, against free NH3 and H2O at 0 K, in J/m²", "methods_and_checks": ["Single points, in VASP unless another code is named, on r²SCAN+rVV10 structures that the learned potential PET-MAD searched, at 0 K with static nuclei. One-shot HSE06 is HSE06's energy and levels on r²SCAN+rVV10's orbitals, without self-consistency. It hasn't been checked against measurements. A search with twice the effort, from another seed, found a lower form, by over 0.02 J/m², in 3 of 34 films with an ending or moved ions that keep their phase. The largest gain was 0.09 J/m², or 8% of their mean surface energy. The records give the forms so found, but a film with no such start may have missed as much."], "members": [{"member": "HfO2", "note": "The bare film that its change counts from is only metastable, 0.36 J/m² over one that has left the phase, in r²SCAN+rVV10.", "r²SCAN+rVV10": 2.217, "r²SCAN": 1.969, "PBEsol": 1.801, "LDA": 2.023, "one-shot HSE06": 1.801, "HSE06": 1.795}, {"member": "ZrO2", "note": "The bare film that its change counts from is only metastable, 0.37 J/m² over one that has left the phase, in r²SCAN+rVV10.", "r²SCAN+rVV10": 2.03, "r²SCAN": 1.803, "PBEsol": 1.661, "LDA": 1.882, "one-shot HSE06": 1.677, "HSE06": 1.675}, {"member": "Hf0.5Zr0.5O2", "note": "The bare film that its change counts from is only metastable, 0.35 J/m² over one that has left the phase, in r²SCAN+rVV10.", "r²SCAN+rVV10": 2.124, "r²SCAN": 1.887, "PBEsol": 1.73, "LDA": 1.951, "one-shot HSE06": 1.739, "HSE06": 1.734}], "agreement": {"margin": 0.02, "all methods": {"on_each_member's_sign": {"agree": 3, "disagree": 0}, "on_each_pair's_order": {"agree": 3, "disagree": 0}}, "r²SCAN against r²SCAN+rVV10": {"on_each_member's_sign": {"agree": 3, "disagree": 0}, "on_each_pair's_order": {"agree": 3, "disagree": 0}, "mean_difference": -0.237, "mean_absolute_difference_as_percent_of_the_mean_size": 11.2, "mean_absolute_difference_in_changes_between_members_as_percent_of_their_mean_size": 11.2}, "PBEsol against r²SCAN+rVV10": {"on_each_member's_sign": {"agree": 3, "disagree": 0}, "on_each_pair's_order": {"agree": 3, "disagree": 0}, "mean_difference": -0.393, "mean_absolute_difference_as_percent_of_the_mean_size": 18.5, "mean_absolute_difference_in_changes_between_members_as_percent_of_their_mean_size": 25.1}, "LDA against r²SCAN+rVV10": {"on_each_member's_sign": {"agree": 3, "disagree": 0}, "on_each_pair's_order": {"agree": 3, "disagree": 0}, "mean_difference": -0.172, "mean_absolute_difference_as_percent_of_the_mean_size": 8.1, "mean_absolute_difference_in_changes_between_members_as_percent_of_their_mean_size": 24.6}, "one-shot HSE06 against r²SCAN+rVV10": {"on_each_member's_sign": {"agree": 3, "disagree": 0}, "on_each_pair's_order": {"agree": 3, "disagree": 0}, "mean_difference": -0.385, "mean_absolute_difference_as_percent_of_the_mean_size": 18.1, "mean_absolute_difference_in_changes_between_members_as_percent_of_their_mean_size": 33.7}, "HSE06 against r²SCAN+rVV10": {"on_each_member's_sign": {"agree": 3, "disagree": 0}, "on_each_pair's_order": {"agree": 3, "disagree": 0}, "mean_difference": -0.389, "mean_absolute_difference_as_percent_of_the_mean_size": 18.3, "mean_absolute_difference_in_changes_between_members_as_percent_of_their_mean_size": 35.8}}}, {"quantity": "the film's energy over the compound's usual crystal, against free NH3 and H2O at 0 K, in meV per cation", "methods_and_checks": ["Single points, in VASP unless another code is named, on r²SCAN+rVV10 structures that the learned potential PET-MAD searched, at 0 K with static nuclei. One-shot HSE06 is HSE06's energy and levels on r²SCAN+rVV10's orbitals, without self-consistency. It hasn't been checked against measurements. A search with twice the effort, from another seed, found a lower form, by over 0.02 J/m², in 3 of 34 films with an ending or moved ions that keep their phase. The largest gain was 0.09 J/m², or 8% of their mean surface energy. The records give the forms so found, but a film with no such start may have missed as much."], "members": [{"member": "HfO2", "note": "The bare film that its change counts from is only metastable, 0.36 J/m² over one that has left the phase, in r²SCAN+rVV10.", "r²SCAN+rVV10": 687.2, "r²SCAN": 632.2, "PBEsol": 581.8, "LDA": 634.8, "one-shot HSE06": 593.8, "HSE06": 592.5}, {"member": "ZrO2", "note": "The bare film that its change counts from is only metastable, 0.37 J/m² over one that has left the phase, in r²SCAN+rVV10.", "r²SCAN+rVV10": 633.8, "r²SCAN": 582.0, "PBEsol": 542.5, "LDA": 595.5, "one-shot HSE06": 557.3, "HSE06": 557.1}, {"member": "Hf0.5Zr0.5O2", "note": "The bare film that its change counts from is only metastable, 0.35 J/m² over one that has left the phase, in r²SCAN+rVV10.", "r²SCAN+rVV10": 659.7, "r²SCAN": 606.3, "PBEsol": 561.3, "LDA": 613.8, "one-shot HSE06": 574.5, "HSE06": 573.7}], "agreement": {"margin": 3.0, "all methods": {"on_each_member's_sign": {"agree": 3, "disagree": 0}, "on_each_pair's_order": {"agree": 3, "disagree": 0}}, "r²SCAN against r²SCAN+rVV10": {"on_each_member's_sign": {"agree": 3, "disagree": 0}, "on_each_pair's_order": {"agree": 3, "disagree": 0}, "mean_difference": -53.4, "mean_absolute_difference_as_percent_of_the_mean_size": 8.1, "mean_absolute_difference_in_changes_between_members_as_percent_of_their_mean_size": 6.0}, "PBEsol against r²SCAN+rVV10": {"on_each_member's_sign": {"agree": 3, "disagree": 0}, "on_each_pair's_order": {"agree": 3, "disagree": 0}, "mean_difference": -98.4, "mean_absolute_difference_as_percent_of_the_mean_size": 14.9, "mean_absolute_difference_in_changes_between_members_as_percent_of_their_mean_size": 26.4}, "LDA against r²SCAN+rVV10": {"on_each_member's_sign": {"agree": 3, "disagree": 0}, "on_each_pair's_order": {"agree": 3, "disagree": 0}, "mean_difference": -45.5, "mean_absolute_difference_as_percent_of_the_mean_size": 6.9, "mean_absolute_difference_in_changes_between_members_as_percent_of_their_mean_size": 26.4}, "one-shot HSE06 against r²SCAN+rVV10": {"on_each_member's_sign": {"agree": 3, "disagree": 0}, "on_each_pair's_order": {"agree": 3, "disagree": 0}, "mean_difference": -85.0, "mean_absolute_difference_as_percent_of_the_mean_size": 12.9, "mean_absolute_difference_in_changes_between_members_as_percent_of_their_mean_size": 31.6}, "HSE06 against r²SCAN+rVV10": {"on_each_member's_sign": {"agree": 3, "disagree": 0}, "on_each_pair's_order": {"agree": 3, "disagree": 0}, "mean_difference": -85.8, "mean_absolute_difference_as_percent_of_the_mean_size": 13.0, "mean_absolute_difference_in_changes_between_members_as_percent_of_their_mean_size": 33.7}}}, {"quantity": "the film's gap, in eV", "methods_and_checks": ["Single points, in VASP unless another code is named, on r²SCAN+rVV10 structures that the learned potential PET-MAD searched, at 0 K with static nuclei. One-shot HSE06 is HSE06's energy and levels on r²SCAN+rVV10's orbitals, without self-consistency. The crystals' ionisation energies in HSE06, one-shot or self-consistent, against 9 from photoemission on oxides and GaN: 7% off on average (our mark is 10%), and 3 are too large in size; the changes between them are 71% off (mark 50%), and 24 of 27 go the right way. This missed our marks. A search with twice the effort, from another seed, found a lower form, by over 0.02 J/m², in 3 of 34 films with an ending or moved ions that keep their phase. The largest gain was 0.09 J/m², or 8% of their mean surface energy. The records give the forms so found, but a film with no such start may have missed as much. With hydrogen on the faces, the levels depend on which of several nearly tied arrangements is lowest. In 33 of our first 94 watered films with several forms, those within 0.1 eV of each other differed by over 0.5 eV in the vacuum's step, and by up to 1.9 eV, or 30% of an ionisation energy. One-shot gaps are wider than self-consistent ones by 10% in TiO2, 32% in CeO2, and within 5% of them in our other compounds that had both."], "members": [{"member": "HfO2", "note": "The bare film that its change counts from is only metastable, 0.36 J/m² over one that has left the phase, in r²SCAN+rVV10.", "r²SCAN+rVV10": 4.03, "one-shot HSE06": 5.08, "HSE06": 4.87}, {"member": "ZrO2", "note": "The bare film that its change counts from is only metastable, 0.37 J/m² over one that has left the phase, in r²SCAN+rVV10.", "r²SCAN+rVV10": 3.7, "one-shot HSE06": 4.84, "HSE06": 4.65}, {"member": "Hf0.5Zr0.5O2", "note": "The bare film that its change counts from is only metastable, 0.35 J/m² over one that has left the phase, in r²SCAN+rVV10.", "r²SCAN+rVV10": 3.87, "one-shot HSE06": 5.0, "HSE06": 4.82}], "agreement": {"margin": 0.05, "all methods": {"on_each_member's_sign": {"agree": 3, "disagree": 0}, "on_each_pair's_order": {"agree": 2, "disagree": 0, "too_close_to_tell": 1}}, "one-shot HSE06 against r²SCAN+rVV10": {"on_each_member's_sign": {"agree": 3, "disagree": 0}, "on_each_pair's_order": {"agree": 3, "disagree": 0}, "mean_difference": 1.11, "mean_absolute_difference_as_percent_of_the_mean_size": 28.6, "mean_absolute_difference_in_changes_between_members_as_percent_of_their_mean_size": 27.3}, "HSE06 against r²SCAN+rVV10": {"on_each_member's_sign": {"agree": 3, "disagree": 0}, "on_each_pair's_order": {"agree": 2, "disagree": 0, "too_close_to_tell": 1}, "mean_difference": 0.913, "mean_absolute_difference_as_percent_of_the_mean_size": 23.6, "mean_absolute_difference_in_changes_between_members_as_percent_of_their_mean_size": 33.3}}}, {"quantity": "the crystal's ionisation energy through the film's faces, as their mean, in eV", "methods_and_checks": ["Single points, in VASP unless another code is named, on r²SCAN+rVV10 structures that the learned potential PET-MAD searched, at 0 K with static nuclei. One-shot HSE06 is HSE06's energy and levels on r²SCAN+rVV10's orbitals, without self-consistency. The crystals' ionisation energies in HSE06, one-shot or self-consistent, against 9 from photoemission on oxides and GaN: 7% off on average (our mark is 10%), and 3 are too large in size; the changes between them are 71% off (mark 50%), and 24 of 27 go the right way. This missed our marks. A search with twice the effort, from another seed, found a lower form, by over 0.02 J/m², in 3 of 34 films with an ending or moved ions that keep their phase. The largest gain was 0.09 J/m², or 8% of their mean surface energy. The records give the forms so found, but a film with no such start may have missed as much. With hydrogen on the faces, the levels depend on which of several nearly tied arrangements is lowest. In 33 of our first 94 watered films with several forms, those within 0.1 eV of each other differed by over 0.5 eV in the vacuum's step, and by up to 1.9 eV, or 30% of an ionisation energy. One-shot gaps are wider than self-consistent ones by 10% in TiO2, 32% in CeO2, and within 5% of them in our other compounds that had both."], "members": [{"member": "HfO2", "note": "The bare film that its change counts from is only metastable, 0.36 J/m² over one that has left the phase, in r²SCAN+rVV10.", "r²SCAN+rVV10": 6.31, "one-shot HSE06": 7.07, "HSE06": 7.0}, {"member": "ZrO2", "note": "The bare film that its change counts from is only metastable, 0.37 J/m² over one that has left the phase, in r²SCAN+rVV10.", "r²SCAN+rVV10": 6.19, "one-shot HSE06": 6.94, "HSE06": 6.87}, {"member": "Hf0.5Zr0.5O2", "note": "The bare film that its change counts from is only metastable, 0.35 J/m² over one that has left the phase, in r²SCAN+rVV10.", "r²SCAN+rVV10": 6.25, "one-shot HSE06": 7.0, "HSE06": 6.93}], "agreement": {"margin": 0.05, "all methods": {"on_each_member's_sign": {"agree": 3, "disagree": 0}, "on_each_pair's_order": {"agree": 3, "disagree": 0}}, "one-shot HSE06 against r²SCAN+rVV10": {"on_each_member's_sign": {"agree": 3, "disagree": 0}, "on_each_pair's_order": {"agree": 3, "disagree": 0}, "mean_difference": 0.753, "mean_absolute_difference_as_percent_of_the_mean_size": 12.1, "mean_absolute_difference_in_changes_between_members_as_percent_of_their_mean_size": 8.3}, "HSE06 against r²SCAN+rVV10": {"on_each_member's_sign": {"agree": 3, "disagree": 0}, "on_each_pair's_order": {"agree": 3, "disagree": 0}, "mean_difference": 0.683, "mean_absolute_difference_as_percent_of_the_mean_size": 10.9, "mean_absolute_difference_in_changes_between_members_as_percent_of_their_mean_size": 8.3}}}, {"quantity": "the energy of the change from the bare film, against free NH3 and H2O at 0 K, in eV for each pair of charges", "methods_and_checks": ["Single points, in VASP unless another code is named, on r²SCAN+rVV10 structures that the learned potential PET-MAD searched, at 0 K with static nuclei. One-shot HSE06 is HSE06's energy and levels on r²SCAN+rVV10's orbitals, without self-consistency. It hasn't been checked against measurements. A search with twice the effort, from another seed, found a lower form, by over 0.02 J/m², in 3 of 34 films with an ending or moved ions that keep their phase. The largest gain was 0.09 J/m², or 8% of their mean surface energy. The records give the forms so found, but a film with no such start may have missed as much."], "members": [{"member": "HfO2", "note": "The bare film that its change counts from is only metastable, 0.36 J/m² over one that has left the phase, in r²SCAN+rVV10.", "r²SCAN+rVV10": 0.284, "r²SCAN": 0.376, "PBEsol": 0.221, "LDA": 0.201, "one-shot HSE06": 0.327, "HSE06": 0.332}, {"member": "ZrO2", "note": "The bare film that its change counts from is only metastable, 0.37 J/m² over one that has left the phase, in r²SCAN+rVV10.", "r²SCAN+rVV10": 0.436, "r²SCAN": 0.531, "PBEsol": 0.413, "LDA": 0.376, "one-shot HSE06": 0.517, "HSE06": 0.518}, {"member": "Hf0.5Zr0.5O2", "note": "The bare film that its change counts from is only metastable, 0.35 J/m² over one that has left the phase, in r²SCAN+rVV10.", "r²SCAN+rVV10": 0.417, "r²SCAN": 0.511, "PBEsol": 0.367, "LDA": 0.34, "one-shot HSE06": 0.482, "HSE06": 0.484}], "agreement": {"margin": 0.03, "all methods": {"on_each_member's_sign": {"agree": 3, "disagree": 0}, "on_each_pair's_order": {"agree": 2, "disagree": 0, "too_close_to_tell": 1}}, "r²SCAN against r²SCAN+rVV10": {"on_each_member's_sign": {"agree": 3, "disagree": 0}, "on_each_pair's_order": {"agree": 2, "disagree": 0, "too_close_to_tell": 1}, "mean_difference": 0.0937, "mean_absolute_difference_as_percent_of_the_mean_size": 24.7, "mean_absolute_difference_in_changes_between_members_as_percent_of_their_mean_size": 2.0}, "PBEsol against r²SCAN+rVV10": {"on_each_member's_sign": {"agree": 3, "disagree": 0}, "on_each_pair's_order": {"agree": 2, "disagree": 0, "too_close_to_tell": 1}, "mean_difference": -0.0453, "mean_absolute_difference_as_percent_of_the_mean_size": 12.0, "mean_absolute_difference_in_changes_between_members_as_percent_of_their_mean_size": 26.3}, "LDA against r²SCAN+rVV10": {"on_each_member's_sign": {"agree": 3, "disagree": 0}, "on_each_pair's_order": {"agree": 2, "disagree": 0, "too_close_to_tell": 1}, "mean_difference": -0.0733, "mean_absolute_difference_as_percent_of_the_mean_size": 19.3, "mean_absolute_difference_in_changes_between_members_as_percent_of_their_mean_size": 15.1}, "one-shot HSE06 against r²SCAN+rVV10": {"on_each_member's_sign": {"agree": 3, "disagree": 0}, "on_each_pair's_order": {"agree": 2, "disagree": 0, "too_close_to_tell": 1}, "mean_difference": 0.063, "mean_absolute_difference_as_percent_of_the_mean_size": 16.6, "mean_absolute_difference_in_changes_between_members_as_percent_of_their_mean_size": 25.0}, "HSE06 against r²SCAN+rVV10": {"on_each_member's_sign": {"agree": 3, "disagree": 0}, "on_each_pair's_order": {"agree": 2, "disagree": 0, "too_close_to_tell": 1}, "mean_difference": 0.0657, "mean_absolute_difference_as_percent_of_the_mean_size": 17.3, "mean_absolute_difference_in_changes_between_members_as_percent_of_their_mean_size": 22.4}}}, {"quantity": "the mean surface stress, in N/m", "methods_and_checks": ["Single points, in VASP unless another code is named, on r²SCAN+rVV10 structures that the learned potential PET-MAD searched, at 0 K with static nuclei. One-shot HSE06 is HSE06's energy and levels on r²SCAN+rVV10's orbitals, without self-consistency. It hasn't been checked against measurements. A search with twice the effort, from another seed, found a lower form, by over 0.02 J/m², in 3 of 34 films with an ending or moved ions that keep their phase. The largest gain was 0.09 J/m², or 8% of their mean surface energy. The records give the forms so found, but a film with no such start may have missed as much."], "members": [{"member": "HfO2", "note": "The bare film that its change counts from is only metastable, 0.36 J/m² over one that has left the phase, in r²SCAN+rVV10.", "r²SCAN+rVV10": 2.08}, {"member": "ZrO2", "note": "The bare film that its change counts from is only metastable, 0.37 J/m² over one that has left the phase, in r²SCAN+rVV10.", "r²SCAN+rVV10": 1.85}, {"member": "Hf0.5Zr0.5O2", "note": "The bare film that its change counts from is only metastable, 0.35 J/m² over one that has left the phase, in r²SCAN+rVV10.", "r²SCAN+rVV10": 1.93}]}, {"quantity": "the vacuum's level beside the polarisation's negative face, over that beside its positive one, in eV", "methods_and_checks": ["Single points, in VASP unless another code is named, on r²SCAN+rVV10 structures that the learned potential PET-MAD searched, at 0 K with static nuclei. One-shot HSE06 is HSE06's energy and levels on r²SCAN+rVV10's orbitals, without self-consistency. It hasn't been checked against measurements. A search with twice the effort, from another seed, found a lower form, by over 0.02 J/m², in 3 of 34 films with an ending or moved ions that keep their phase. The largest gain was 0.09 J/m², or 8% of their mean surface energy. The records give the forms so found, but a film with no such start may have missed as much. With hydrogen on the faces, the levels depend on which of several nearly tied arrangements is lowest. In 33 of our first 94 watered films with several forms, those within 0.1 eV of each other differed by over 0.5 eV in the vacuum's step, and by up to 1.9 eV, or 30% of an ionisation energy."], "members": [{"member": "HfO2", "note": "The bare film that its change counts from is only metastable, 0.36 J/m² over one that has left the phase, in r²SCAN+rVV10.", "r²SCAN+rVV10": -0.29, "r²SCAN": -0.29, "PBEsol": -0.27, "LDA": -0.27}, {"member": "ZrO2", "note": "The bare film that its change counts from is only metastable, 0.37 J/m² over one that has left the phase, in r²SCAN+rVV10.", "r²SCAN+rVV10": -0.21, "r²SCAN": -0.21, "PBEsol": -0.19, "LDA": -0.2}, {"member": "Hf0.5Zr0.5O2", "note": "The bare film that its change counts from is only metastable, 0.35 J/m² over one that has left the phase, in r²SCAN+rVV10.", "r²SCAN+rVV10": -0.26, "r²SCAN": -0.26, "PBEsol": -0.24, "LDA": -0.26}], "agreement": {"margin": 0.05, "all methods": {"on_each_member's_sign": {"agree": 3, "disagree": 0}, "on_each_pair's_order": {"agree": 1, "disagree": 0, "too_close_to_tell": 2}}, "r²SCAN against r²SCAN+rVV10": {"on_each_member's_sign": {"agree": 3, "disagree": 0}, "on_each_pair's_order": {"agree": 1, "disagree": 0, "too_close_to_tell": 2}, "mean_difference": 0.0, "mean_absolute_difference_as_percent_of_the_mean_size": 0.0, "mean_absolute_difference_in_changes_between_members_as_percent_of_their_mean_size": 0.0}, "PBEsol against r²SCAN+rVV10": {"on_each_member's_sign": {"agree": 3, "disagree": 0}, "on_each_pair's_order": {"agree": 1, "disagree": 0, "too_close_to_tell": 2}, "mean_difference": 0.02, "mean_absolute_difference_as_percent_of_the_mean_size": 7.9, "mean_absolute_difference_in_changes_between_members_as_percent_of_their_mean_size": 0.0}, "LDA against r²SCAN+rVV10": {"on_each_member's_sign": {"agree": 3, "disagree": 0}, "on_each_pair's_order": {"agree": 1, "disagree": 0, "too_close_to_tell": 2}, "mean_difference": 0.01, "mean_absolute_difference_as_percent_of_the_mean_size": 3.9, "mean_absolute_difference_in_changes_between_members_as_percent_of_their_mean_size": 25.0}}}, {"quantity": "the polar shift in the film's middle, as a percentage of the crystal's", "methods_and_checks": ["Single points, in VASP unless another code is named, on r²SCAN+rVV10 structures that the learned potential PET-MAD searched, at 0 K with static nuclei. One-shot HSE06 is HSE06's energy and levels on r²SCAN+rVV10's orbitals, without self-consistency. It hasn't been checked against measurements. A search with twice the effort, from another seed, found a lower form, by over 0.02 J/m², in 3 of 34 films with an ending or moved ions that keep their phase. The largest gain was 0.09 J/m², or 8% of their mean surface energy. The records give the forms so found, but a film with no such start may have missed as much. With hydrogen on the faces, the levels depend on which of several nearly tied arrangements is lowest. In 33 of our first 94 watered films with several forms, those within 0.1 eV of each other differed by over 0.5 eV in the vacuum's step, and by up to 1.9 eV, or 30% of an ionisation energy."], "members": [{"member": "HfO2", "note": "The bare film that its change counts from is only metastable, 0.36 J/m² over one that has left the phase, in r²SCAN+rVV10.", "r²SCAN+rVV10": 103.0}, {"member": "ZrO2", "note": "The bare film that its change counts from is only metastable, 0.37 J/m² over one that has left the phase, in r²SCAN+rVV10.", "r²SCAN+rVV10": 103.0}, {"member": "Hf0.5Zr0.5O2", "note": "The bare film that its change counts from is only metastable, 0.35 J/m² over one that has left the phase, in r²SCAN+rVV10.", "r²SCAN+rVV10": 102.0}]}]}